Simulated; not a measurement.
{"formula": "MnCoIrGe", "space_group": "F-43m", "property": "magnetic moments under pressure", "method": {"name": "r²SCAN, from cells of slightly less and more volume with the shape and atoms relaxed, at 0 K", "program": "dft", "known_error": "In our tests of r²SCAN on three strongly magnetic metals, the net moment's fall with pressure was within 12% of the measured one in two of them, but three times too small in YFe₂, and in 29 crystals whose d ln m/d ln V was 1 or more, another meta-GGA found no magnetic order in half, and typically differed by a factor of two in the rest."}, "notes": ["The values leave out spin–orbit coupling.", "The remaining notes are on the crystal's structure and ground state.", "r²SCAN can give a metal moments that are too large, or that the real one lacks, and can choose the wrong order."], "structure": {"cell": {"a": 5.924}, "sites": [["Mn", "4a", 0, 0, 0], ["Co", "4c", 0.25, 0.25, 0.25], ["Ir", "4d", 0.75, 0.75, 0.75], ["Ge", "4b", 0.5, 0.5, 0.5]], "relaxed_in": "r²SCAN", "starting_structure": "a calculated one from the Open Quantum Materials Database"}, "values": {"log_moment_slope_with_log_volume": 0.36, "hydrostatic_bulk_modulus_GPa": 215}, "ground_state": {"method": "r²SCAN", "program": "dft", "energy_above_hull_meV_per_atom": 0, "magnetic_order": "ferromagnetic"}, "notes_on_the_results": {"notes": ["With 2% less and more volume (steps of 0.02 in ln V), and the shape and atoms relaxed, in the same magnetic order, the pressure changes by +4.52 and −4.07 GPa, which is a bulk modulus of 215 GPa.", "The integral of the spin density's size, which is 1.40 μB per atom, changes by −0.69% when squeezed and by +0.75% when stretched, so d ln m/d ln V is 0.36. The net moment changes by −0.007 and +0.010 μB per formula unit."]}, "run_times": {"this_property": ["r²SCAN relaxation in a fixed cell, 3 runs (4 atoms, 16×16×16 k-mesh, spin-polarised, 1 step): 11 to 16 s each on 16 vCPUs (Intel Xeon), summing to 41 s."]}}